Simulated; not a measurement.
{"formula": "Y12Co6Cu", "space_group": "Im-3", "property": "magnetic moments under pressure", "method": {"name": "r²SCAN, from cells of slightly less and more volume with the shape and atoms relaxed, at 0 K", "program": "dft", "known_error": "In our tests of r²SCAN on three strongly magnetic metals, the net moment's fall with pressure was within 12% of the measured one in two of them, but three times too small in YFe₂, and in 29 crystals whose d ln m/d ln V was 1 or more, another meta-GGA found no magnetic order in half, and typically differed by a factor of two in the rest."}, "notes": ["The remaining notes are on the crystal's structure and ground state.", "r²SCAN puts the magnetic metals Cr, Fe and Co too low in energy beside many of their compounds, so one that has been made can seem unstable, most of all where that element is among its competing phases.", "r²SCAN can give a metal moments that are too large, or that the real one lacks, and can choose the wrong order."], "values": {"log_moment_slope_with_log_volume": 3.2, "hydrostatic_bulk_modulus_GPa": 50.0}, "structure": {"cell": {"a": 9.655}, "sites": [["Y", "24g", 0, 0.1925, 0.3003], ["Co", "12e", 0.1118, 0, 0.5], ["Cu", "2a", 0, 0, 0]], "relaxed_in": "r²SCAN", "starting_structure": "a calculated one from the Alexandria database"}, "ground_state": {"method": "r²SCAN", "program": "dft", "energy_above_hull_meV_per_atom": 63, "magnetic_order": "ferromagnetic"}, "notes_on_the_results": {"notes": ["With 2% less and more volume (steps of 0.02 in ln V), and the shape and atoms relaxed, in the same magnetic order, the pressure changes by +1.05 and −0.95 GPa, which is a bulk modulus of 50.0 GPa.", "The integral of the spin density's size, which is 0.55 μB per atom, changes by −6.61% when squeezed and by +6.18% when stretched, so d ln m/d ln V is 3.20. The net moment changes by −0.113 and +0.125 μB per formula unit."]}, "run_times": {"this_property": ["r²SCAN relaxation in a fixed cell, 3 runs (19 atoms, 6×6×6 k-mesh, spin-polarised, 3 steps): 40 to 42 s each on 16 vCPUs (AMD EPYC), summing to 2.0 min."]}}